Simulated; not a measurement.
{"formula": "FrLi2H3", "space_group": "Cmcm", "property": "electric field gradients and quadrupole couplings", "method": {"name": "r²SCAN", "program": "dft", "known_error": "In our tests on 74 crystals, 83 quadrupole couplings of various elements lay typically 10% from the measured ones, and within 25% four times in five, though small ones can be far off."}, "notes": ["The gradients are for atoms at rest. Vzz is the tensor's principal value of largest size. A coupling is the size of eQVzz/h, for the isotope's tabulated quadrupole moment Q (Stone, IAEA, INDC(NDS)-0833, 2021). A site's number counts its element's sites in the structure's order.", "We haven't compared a gradient at Fr with measurement, so the known error doesn't cover it.", "Our tests had no ²H.", "The values leave out spin–orbit coupling.", "The remaining notes are on the crystal's structure and ground state.", "Nearly all the compounds of Fr from which the hull is built are copies of like elements' compounds, so a missing competing phase is likelier than usual.", "The gap in r²SCAN is typically 20 to 30% too narrow, by our tests."], "caution": "Some of these results are doubtful; see the notes after them.", "values": {"sites": {"Fr": {"Vzz_1e21_V_per_m2": 1.49, "asymmetry": 0.73}, "Li": {"Vzz_1e21_V_per_m2": 0.21, "asymmetry": 0.88, "Vzz_axis": "at 83° to the line to its nearest atom, an H", "isotope": "7Li", "quadrupole_coupling_size_MHz": 0.203, "highest_NQR_line_MHz": 0.114}, "H1": {"Vzz_1e21_V_per_m2": -0.2, "asymmetry": 0.06, "isotope": "2H", "quadrupole_coupling_size_MHz": 0.014, "highest_NQR_line_MHz": 0.011}, "H2": {"Vzz_1e21_V_per_m2": -0.22, "asymmetry": 0.05, "isotope": "2H", "quadrupole_coupling_size_MHz": 0.015, "highest_NQR_line_MHz": 0.012}}}, "structure": {"cell": {"a": 8.444, "b": 10.829, "c": 4.995}, "sites": [["Fr", "4c", 0, 0.1811, 0.25], ["Li", "8e", 0.3474, 0, 0], ["H", "4c", 0, 0.5679, 0.25], ["H", "8g", 0.237, 0.9132, 0.25]], "relaxed_in": "r²SCAN", "starting_structure": "a guess, made by putting other elements into another crystal's structure, with its cell estimated from like compounds, by learned potentials and a fit to DFT's volumes"}, "ground_state": {"method": "r²SCAN", "program": "dft", "energy_above_hull_meV_per_atom": 31, "magnetic_order": "none"}, "notes_on_the_results": {"notes": ["Where the asymmetry is near 1, Vzz's sign and axis say little."]}, "run_times": {"this_property": ["r²SCAN single point with electric field gradients (12 atoms, 192 k-points): 13 s on 4 vCPUs (Intel Xeon)."]}}